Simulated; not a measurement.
{"formula": "La6FeSn2S14", "space_group": "P3", "property": "dielectric response", "method": {"name": "r²SCAN finite displacements for the vibrations and the Born charges, by forces and Berry phases, and HSE06 perturbation theory for the electronic permittivity, at 0 K, in its magnetic order and averaged over that order's domains", "program": "dft", "known_error": "In our tests of this method on magnetic insulators in which HSE06 gave a value, most of them with a U, the electronic permittivity was typically 5% from the measured one (12 crystals, whose mean errors reached 10%), and the static one typically 7% (15, many measured at room temperature, whose mean errors reached 21%)."}, "notes": ["Perturbation theory here doesn't take r²SCAN with spin, so the electronic permittivity is HSE06's, on the same structure.", "The indices and the reflectance, at normal incidence, hold well below the gap and above the vibrations, and the polarisability is by Clausius and Mossotti's relation. A single permittivity is a mean over directions, and the single index and the reflectance follow from the mean electronic permittivity. The principal indices are listed lowest first, and the birefringence is their spread.", "Tensors have x along a and y in the plane of a and b, and a Born tensor is that of the atom at its site's listed position, with a row for each direction of the field. An element's sites are numbered in the structure's order.", "The listed frequencies are harmonic, at Γ and transverse, with each degenerate set given once. Stability away from Γ wasn't calculated.", "The static permittivity is for a cell that keeps its shape, so it leaves out any part from a piezoelectric strain.", "The values leave out spin–orbit coupling.", "The remaining notes are on the crystal's structure and ground state.", "r²SCAN can choose the wrong magnetic order, or give one to a crystal that really has none."], "caution": "Some of these results are doubtful; see the notes after them.", "values": {"static_permittivity": 18.3, "electronic_permittivity": 6.28, "ionic_permittivity": 12.0, "refractive_index": 2.51, "principal_refractive_indices": [2.506, 2.507, 2.507], "birefringence": 0.001, "reflectance_below_the_gap": 0.185, "electronic_polarisability_Å3_per_formula_unit": 85.3, "static_permittivity_tensor": [[15.7, 0, 0], [0, 15.7, 0], [0, 0, 23.5]], "electronic_permittivity_tensor": [[6.28, 0, 0], [0, 6.28, 0], [0, 0, 6.28]], "born_charges_e": [{"site": "La1", "mean": 4.27, "tensor": [[3.77, -0.15, 0.36], [-0.04, 5.13, 0.36], [0.26, -0.43, 3.92]]}, {"site": "La2", "mean": 4.21, "tensor": [[4.7, 0.61, 0.76], [0.76, 4.22, 0.06], [0.41, 0.02, 3.71]]}, {"site": "Fe", "mean": 1.8, "tensor": [[1.84, -0.05, 0], [0.05, 1.84, 0], [0, 0, 1.74]]}, {"site": "Sn1", "mean": 3.23, "tensor": [[3.09, 0.15, 0], [-0.15, 3.09, 0], [0, 0, 3.53]]}, {"site": "Sn2", "mean": 3.26, "tensor": [[3.1, 0.14, 0], [-0.14, 3.1, 0], [0, 0, 3.58]]}, {"site": "S1", "mean": -2.29, "tensor": [[-2.1, -0.04, 0], [0.04, -2.1, 0], [0, 0, -2.66]]}, {"site": "S2", "mean": -2.23, "tensor": [[-2.1, -0.02, 0], [0.02, -2.1, 0], [0, 0, -2.5]]}, {"site": "S3", "mean": -2.63, "tensor": [[-3.19, -0.11, 0.15], [-0.28, -2.03, -0.46], [0.04, -0.47, -2.66]]}, {"site": "S4", "mean": -2.23, "tensor": [[-2.6, 0.23, 0.21], [0.32, -2.37, -0.17], [0.33, -0.08, -1.73]]}, {"site": "S5", "mean": -2.59, "tensor": [[-2.43, 0.7, 0.16], [0.57, -2.77, 0.04], [0.18, 0.1, -2.58]]}, {"site": "S6", "mean": -2.29, "tensor": [[-2.67, -0.29, 0.23], [-0.23, -2.32, 0.11], [0.26, 0.27, -1.89]]}], "infrared_active_frequencies_cm-1": [47, 64, 70, 76, 77, 80, 89, 93, 93, 102, 105, 113, 120, 128, 133, 143, 145, 149, 161, 164, 174, 177, 180, 185, 188, 195, 198, 203, 205, 218, 230, 236, 239, 244, 249, 273, 293, 299, 343, 343, 345, 354, 391, 393], "permittivity_that_each_adds": [1.08, 0.0, 0.02, 0.79, 0.02, 0.15, 0.04, 0.26, 0.01, 0.03, 0.1, 0.26, 1.83, 1.0, 0.03, 0.04, 0.57, 0.15, 0.0, 2.59, 0.01, 0.05, 0.14, 0.08, 0.02, 0.18, 0.13, 0.05, 0.19, 0.41, 0.05, 0.1, 1.0, 0.0, 0.0, 0.0, 0.02, 0.33, 0.17, 0.0, 0.0, 0.0, 0.05, 0.04], "other_optical_frequencies_cm-1": [], "highest_polar_longitudinal_frequency_cm-1": 403}, "structure": {"cell": {"a": 10.328, "c": 6.065}, "sites": [["La", "3d", 0.1347, 0.3548, 0], ["La", "3d", 0.3567, 0.2232, 0.5001], ["Fe", "1a", 0, 0, 0.2815], ["Sn", "1b", "1/3", "2/3", 0.4216], ["Sn", "1c", "2/3", "1/3", 0.927], ["S", "1b", "1/3", "2/3", 0.8097], ["S", "1c", "2/3", "1/3", 0.3145], ["S", "3d", 0.0914, 0.2419, 0.5124], ["S", "3d", 0.0912, 0.5741, 0.2573], ["S", "3d", 0.2408, 0.1472, 0.0477], ["S", "3d", 0.5145, 0.0913, 0.7628]], "relaxed_in": "r²SCAN", "starting_structure": "a guess, made by putting other elements into a known structure and scaling its cell"}, "ground_state": {"method": "r²SCAN", "program": "dft", "energy_above_hull_meV_per_atom": 1, "magnetic_order": "ferromagnetic", "kind_of_order_is_decided_in_this_method": false}, "notes_on_the_results": {"notes": ["Of the 12.0 that the ions add to the mean permittivity, 2.59 comes from the vibration at 164 cm⁻¹ (kinetic energy 69% S, 17% Fe and 14% La), 1.83 from that at 120 cm⁻¹ (41% S, 36% La and 16% Sn) and 1.08 from that at 47 cm⁻¹ (80% La and 18% S). The polar vibrations' mean frequency, weighted by what each adds and taken over inverse squares, is 104 cm⁻¹.", "The lowest optical vibration's kinetic energy is 80% La and 18% S, and the highest one's 82% S and 18% Sn.", "Where the gap without exact exchange is narrow or closed, as it is here, HSE06's electronic permittivity can be far off.", "For comparison, the crystal was relaxed again and calculated wholly in PBEsol, with a U of 3.5 eV on Fe. Its volume there is 4.4% smaller. Its gap on the k-mesh is then 1.75 eV. That gives a mean electronic permittivity of 7.90 and a static one of 18.5, with the lowest vibration at 50 cm⁻¹. That relaxation, and any run in PBEsol with phonons or Berry phases, count in this record's times, but not in its values.", "The remaining notes are on the crystal's structure and ground state.", "The magnetic order is undecided, since the lowest states are too close to rank with confidence.", "A distortion to a lower symmetry strains the crystal by up to 0.5% and shifts atoms by up to 0.05 Å, which is averaged out in the structure that is given.", "Without a U, the gap in r²SCAN of a compound with moments on an open d shell can be several times too narrow."]}, "run_times": {"this_property": ["r²SCAN finite-difference Γ-point phonons with their ground state (23 atoms, 45 k-points, spin-polarised): 95 min on 16 vCPUs (Intel Xeon).", "r²SCAN single point with Berry-phase polarisation, 139 runs (23 atoms, 96 k-points, spin-polarised): 52 s to 6.8 min each on 16 vCPUs, summing to 4.7 h.", "HSE06 single point (23 atoms, 24 k-points, spin-polarised): 8.3 min on 16 vCPUs (Intel Xeon).", "HSE06 DFPT permittivity and Born charges with their ground state (23 atoms, 24 k-points, further k-points of its own for the field's response, spin-polarised): 18 min on 32 vCPUs (AMD EPYC).", "PBEsol+U single point, 2 runs (23 atoms, 24 k-points, spin-polarised): 33 to 42 s each on 16 vCPUs (Intel Xeon).", "PBEsol+U single point, 2 runs (23 atoms, 12 k-points, spin-polarised, light settings): 16 to 24 s each on 4 vCPUs (AMD EPYC).", "PBEsol+U search for the lowest filling of the orbitals, 2 runs (23 atoms, 8 k-points, spin-polarised, light settings): 18 to 32 s each on 4 vCPUs (AMD EPYC).", "PBEsol+U relaxation, 2 runs (23 atoms, spin-polarised): 68 s (24 k-points, 8 steps) and 2.2 min (96 k-points, 2 steps) on 16 vCPUs (Intel Xeon).", "PBEsol+U single point with band energies, 4 runs (23 atoms, 96 k-points, spin-polarised): from 91 s (bands at 17 k-points) to 3.1 min (bands at 34 k-points) on 16 vCPUs (Intel Xeon), summing to 8.9 min.", "PBEsol+U DFPT Γ-point phonons, permittivity and Born charges with their ground state (23 atoms, 36 k-points, 288-point k-mesh for the field's response in a reduced basis, spin-polarised): 56 min on 32 vCPUs (Intel Xeon).", "Together these used 146 vCPU-hours."]}}